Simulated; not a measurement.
{"formula": "YPSe2S2", "space_group": "P-1", "property": "Seebeck coefficient against doping and temperature", "of": {"carriers": "electrons"}, "method": {"name": "Boltzmann equation at a constant relaxation time, on HSE06's bands with spin–orbit coupling, as our own script fitted them to its levels and r²SCAN's", "program": "The DFT code and BoltzTraP2 26.3.1", "known_error": "In our only tests with gaps over 1 eV in r²SCAN, on three oxides and TiCoSb, whose gaps reach 2.2 eV, it fell short of all 14 measured coefficients, typically by a third."}, "notes": ["BoltzTraP2 interpolated the bands from 480 k-points that symmetry leaves distinct, and misses further points near the edges by about 1 meV.", "Each mass is that of one parabolic band with as many electrons and the same conductivity or Seebeck coefficient.", "The values without an axis are for grains of all orientations side by side. In so low a symmetry the axes are the conductivity's principal ones, which are found anew at each doping and temperature.", "While one sign of carrier conducts, the coefficient depends on how the relaxation time changes with energy, and not on its length. The second set of values has scattering in proportion to the density of states, which in doped crystals missed measurements by more, nearly always falling short, and sometimes had the wrong sign.", "The highest power factor is sought among the dopings of 10¹⁷ to 10²¹ per cm³ that give the coefficient the carriers' own sign, and leave the Fermi level within 0.5 eV of the gap.", "Doping only moves the Fermi level in the static crystal's bands, which is crude at 10²¹ per cm³. Phonon drag and polarons are left out, and whether the crystal can be so doped or so heated isn't calculated.", "The remaining notes are on the crystal's structure and ground state.", "The gap in r²SCAN+rVV10 is typically 20 to 30% too narrow, by our tests."], "caution": "The crystal's structure or ground state is in some doubt; see the notes after the results.", "structure": {"cell": {"a": 6.529, "b": 6.708, "c": 7.061, "alpha": 87.33, "beta": 88.65, "gamma": 82.36}, "sites": [["Y", "2i", 0.2104, 0.2001, 0.0619], ["P", "2i", 0.3, 0.7634, 0.7973], ["Se", "2i", 0.1113, 0.5172, 0.7576], ["Se", "2i", 0.4324, 0.26, 0.3892], ["S", "2i", 0.0848, 0.0139, 0.7453], ["S", "2i", 0.3862, 0.7753, 0.0767]], "relaxed_in": "r²SCAN+rVV10", "starting_structure": "a calculated one from the Open Quantum Materials Database"}, "values": {"net_doping_per_cm3": [1e+18, 1e+19, 1e+20, 1e+21], "seebeck_coefficient_microvolt_per_K": {"300 K": [-549, -352, -168, -44], "600 K": [-637, -439, -246, -83], "900 K": [-686, -488, -292, -115]}, "seebeck_coefficient_with_scattering_by_density_of_states_microvolt_per_K": {"300 K": [-490, -295, -120, -24], "600 K": [-586, -388, -198, -61], "900 K": [-642, -445, -251, -93]}, "seebeck_coefficient_by_axis_microvolt_per_K": {"best conducting": {"300 K": [-554, -357, -174, -53], "600 K": [-650, -452, -259, -96], "900 K": [-702, -504, -308, -128]}, "second": {"300 K": [-547, -350, -163, -21], "600 K": [-621, -423, -226, -51], "900 K": [-660, -461, -264, -82]}, "third": {"300 K": [-525, -328, -142, -38], "600 K": [-610, -412, -219, -69], "900 K": [-661, -463, -268, -94]}}, "conductivity_over_relaxation_time_1e18_per_ohm_m_s": {"300 K": [0.032, 0.32, 3.0, 21], "600 K": [0.027, 0.27, 2.6, 20], "900 K": [0.024, 0.24, 2.3, 19]}, "conductivity_over_relaxation_time_by_axis_1e18_per_ohm_m_s": {"best conducting": {"300 K": [0.052, 0.52, 5.0, 43], "600 K": [0.047, 0.47, 4.6, 42], "900 K": [0.044, 0.44, 4.4, 41]}, "second": {"300 K": [0.036, 0.36, 3.4, 18], "600 K": [0.028, 0.28, 2.7, 16], "900 K": [0.022, 0.22, 2.1, 14]}, "third": {"300 K": [0.008, 0.079, 0.68, 3.1], "600 K": [0.0054, 0.054, 0.5, 3.0], "900 K": [0.0042, 0.042, 0.4, 2.8]}}, "fermi_level_above_the_conduction_band_bottom_eV": {"300 K": [-0.1, -0.04, 0.03, 0.2], "600 K": [-0.26, -0.14, -0.01, 0.19], "900 K": [-0.44, -0.26, -0.08, 0.17]}, "conductivity_mass_in_electron_masses": {"300 K": [0.88, 0.88, 0.93, 1.3], "600 K": [1.0, 1.0, 1.1, 1.4], "900 K": [1.2, 1.2, 1.2, 1.5]}, "seebeck_mass_in_electron_masses": {"300 K": [1.5, 1.5, 1.6, 1.5], "600 K": [1.5, 1.5, 1.5, 1.4], "900 K": [1.5, 1.5, 1.5, 1.4]}, "highest_power_factor_over_relaxation_time_1e10_W_per_m_K2_s": {"300 K": 8.6, "600 K": 19, "900 K": 28}, "doping_at_that_power_factor_per_cm3": {"300 K": 1e+20, "600 K": 3e+20, "900 K": 5e+20}, "seebeck_coefficient_at_that_power_factor_microvolt_per_K": {"300 K": -151, "600 K": -162, "900 K": -166}, "gap_of_these_bands_eV": 2.27}, "ground_state": {"method": "r²SCAN+rVV10", "program": "dft", "energy_above_hull_meV_per_atom": 13, "magnetic_order": "none"}, "notes_on_the_results": {"notes": ["The bands are r²SCAN's, corrected by a fit to HSE06's own levels at 40 k-points. Near the edges the fit misses a point that is left out of it by about 2 meV, on average.", "The bands have a gap of 2.27 eV, against a gap of 1.73 eV in r²SCAN with spin–orbit coupling.", "Within 0.3 eV of their bottom, the conduction bands have minima at a point near k = (0.1, 0.02, 0.28) (2 valleys). Here k is in the reciprocal axes of the conventional cell. Valleys with a barrier of under 15 meV between them count as one.", "The remaining notes are on the crystal's structure and ground state.", "Another structure of this formula, one from OQMD in space group P-1 too but with its atoms arranged differently, lies 8 meV per atom below the crystal."]}, "run_times": {"this_property": ["r²SCAN single point (12 atoms, 36 k-points): 7 s on 4 vCPUs (AMD EPYC).", "r²SCAN single point (12 atoms, 144 k-points): 14 s on 16 vCPUs (AMD EPYC).", "r²SCAN single point with band energies, 3 runs (12 atoms, 36 k-points): from 8 s (bands at 45 k-points) to 10 s (bands at 132 k-points) on 16 vCPUs (AMD EPYC), summing to 27 s.", "r²SCAN+SOC single point with band energies, 8 runs (12 atoms, 36 k-points): from 16 s (bands at 10 k-points) to 61 s (bands at 96 k-points) on 16 vCPUs (Intel Xeon), summing to 5.5 min.", "Gaussian-process model of a hybrid's correction to the bands, 3 runs: 2 s each on 4 vCPUs (AMD EPYC), summing to 6 s.", "HSE06+SOC single point with band energies, 2 runs (12 atoms, 16 k-points, light settings): 2.6 min (bands at 12 k-points) and 3.5 min (bands at 18 k-points) on 16 vCPUs (Intel Xeon).", "BoltzTraP2, band interpolation and Boltzmann transport (12 atoms, 10 bands, 480 irreducible k-points): 7 s on 4 vCPUs (AMD EPYC).", "BoltzTraP2, band interpolation and search for valleys (12 atoms, 10 bands, 480 irreducible k-points): 4 s on 4 vCPUs (AMD EPYC).", "Together these used 3.3 vCPU-hours."]}}